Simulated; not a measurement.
{"formula": "CeIrSn", "space_group": "P-62m", "property": "altermagnetism and spin splitting", "method": {"name": "r²SCAN", "program": "dft", "known_error": "Its classing of a given order agreed with a second analysis for all 137 antiferromagnets in our tests, so it is as sure as the calculated order and structure."}, "notes": ["The values leave out spin–orbit coupling.", "The remaining notes are on the crystal's structure and ground state.", "r²SCAN leaves the 4f electron of trivalent Ce at the Fermi level, which can make an insulator a metal. A partly filled 4f shell has several states in r²SCAN, and a calculation can end in one that is up to 0.1 eV per atom above the lowest.", "r²SCAN can give a metal moments that are too large, or that the real one lacks, and can choose the wrong order."], "caution": "The crystal's structure or ground state is in some doubt; see the notes after the results.", "structure": {"cell": {"a": 7.466, "c": 4.075}, "sites": [["Ce", "3f", 0.414, 0, 0], ["Ir", "1a", 0, 0, 0], ["Ir", "2d", "1/3", "2/3", 0.5], ["Sn", "3g", 0.7483, 0, 0.5]], "relaxed_in": "r²SCAN", "starting_structure": "a calculated one from the Materials Project"}, "values": {"is_altermagnet": false, "largest_spin_moment_within_a_sphere_μB": 0.75}, "ground_state": {"method": "r²SCAN", "program": "dft", "energy_above_hull_meV_per_atom": 0, "magnetic_order": "antiferromagnetic", "kind_of_order_is_decided_in_this_method": false}, "notes_on_the_results": {"notes": ["In the calculated order, spins are parallel out to 4.07 Å, and opposed in 2/3 of the Ce–Ce pairs at 7.47 Å and in none at 8.15 Å. The real crystal's pattern can be another.", "It isn't an altermagnet, since a translation takes one spin's atoms to the other's, which makes the two spins' bands the same at every k-point. None of the orders that were searched is one.", "The remaining notes are on the crystal's structure and ground state.", "Learned potentials relaxed some other structures of this formula and put them higher, and DFT didn't calculate them, so one may still be lower.", "The magnetic order is undecided, since the states that were compared may fill their orbitals differently.", "In its magnetic order, a distortion shifts atoms by up to 0.06 Å, which is averaged out in the structure that is given."]}}